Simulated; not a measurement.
{"title": "Ca dissolved in Cu", "series": ["Ca in elemental metals, on the host's site", "Guests in Cu, on the host's site"], "method": "Plane-wave PAW DFT in our DFT code, in a neutral periodic cell of the ideal crystal, of fixed size, at 0 K, with no zero-point energy or spin–orbit coupling. The learned potential PET-MAD-S 1.6 proposed starting structures, and gives none of the values. r²SCAN relaxed them with quicker settings: a 2×2×2 k-mesh, a smearing of 0.2 eV, coarser grids, larger cores for a host's late metals, and plane waves that fade out around 390 eV. r²SCAN's energies are single points at those structures, on a 6×6×6 mesh (interpolated from a coarser one) with that cutoff at 450 eV and a search for lower electronic and magnetic states, and are extrapolated from a smearing of 0.1 eV to none. PBEsol, RPBE and optB86b-vdW gave single points on the coarse mesh, with spin only where r²SCAN has moments and with those structures stretched to each one's own lattice, and take r²SCAN's correction for the mesh.", "definitions": "A solution energy is that of putting one guest atom in the crystal, and is positive where that costs energy. The guest comes from face-centred cubic Ca. A removed host atom joins the host. A relaxation volume is by how much the defect would swell a free crystal, from the cell's pressure. The strain energy is roughly what that swelling would take off the solution energy, and hasn't been taken off. A route's highest saddle includes the making of any vacancy, and so is its activation energy in equilibrium, along its easiest direction. Routes and sites that aren't listed aren't compared, and may be lower.", "known_errors": "These solution energies haven't been checked against measurements. In metals, solutes' activation energies by vacancies were on average 6% off the measured ones, and their differences 74%. That misses our mark for the differences. In tests, a final mesh 1.6 times as dense moved 9 solution energies by 0.03 eV on average (0.9% of their size, and 0.06 eV at most). Cells of twice the size moved 15 solution energies by 0.05 eV on average (1.4% of their size, and 0.19 eV at most). VASP in our DFT code's place moved 9 solution energies by 0.01 eV on average (0.3% of their size, and 0.03 eV at most).", "host": {"name": "Cu", "structure": "face-centred cubic", "space_group": "Fm-3m (225)", "r²SCAN lattice constants, Å": [3.576, 3.576, 3.576], "r²SCAN bulk modulus, GPa": 162, "supercell": "108 sites, at least 10.73 Å from their images"}, "sites": {"on the Cu site": {"solution energy, eV": {"r²SCAN": 1.4, "PBEsol": 1.33, "RPBE": 1.15, "optB86b-vdW": 1.02}, "agreement": "r²SCAN, PBEsol, RPBE and optB86b-vdW put it from 1.02 to 1.40 eV, a spread of 27% of r²SCAN's value.", "in r²SCAN": {"guest's nearest atoms' distances, Å": {"Cu": [2.67, 2.67, 2.67, 2.67, 2.67, 2.67, 2.67, 2.67, 2.67, 2.67, 2.67, 2.67]}, "guest's Bader charge, e": 1.2, "guest's Bader volume, Å³": 10.7, "guest's moment, μB": 0.0, "relaxation volume, Å³": 14.7, "those distances in the perfect crystal, Å": {"Cu": [2.53, 2.53, 2.53, 2.53, 2.53, 2.53, 2.53, 2.53, 2.53, 2.53, 2.53, 2.53]}, "guest's distance from the site, Å": 0.0, "largest move of a host atom, Å": 0.14, "strain energy of the fixed cell, eV": 0.09, "atoms around the guest (x y z from it, Å)": "Cu -1.89 0.00 -1.89; Cu -1.89 0.00 1.89; Cu -1.89 -1.89 0.00; Cu -1.89 1.89 0.00; Cu 1.89 1.89 0.00; Cu 0.00 -1.89 1.89; Cu 0.00 1.89 1.89; Cu 1.89 0.00 1.89; Cu 1.89 -1.89 0.00; Cu 0.00 1.89 -1.89; Cu 0.00 -1.89 -1.89; Cu 1.89 0.00 -1.89"}}}, "compared": {"each route's highest saddle over the guest on its lowest site, eV": {"by vacancies": {"r²SCAN": 1.34, "PBEsol": 1.46, "RPBE": 1.1, "optB86b-vdW": 1.31}}}, "run_times": ["r²SCAN relaxation of the perfect supercell, in our DFT code (108 atoms): 44 s on 16 vCPUs (AMD EPYC).", "r²SCAN single points at the full cutoff, on the fine mesh with a search for lower electronic states, and on the coarse mesh, in our DFT code (108 atoms): 1,082 s on 16 vCPUs (AMD EPYC).", "single points in PBEsol, RPBE, optB86b-vdW, in our DFT code (108 atoms): 160 s on 8 vCPUs (AMD EPYC).", "relaxations of a reference crystal or molecule in each functional, in our DFT code, 4 runs (1 to 4 atoms): 7 to 19 s each on 8 vCPUs (AMD EPYC, Intel Xeon 6975P-C).", "a search for single sites' forms with the learned potential PET-MAD-S 1.6, which only proposes structures (108 atoms): 76 s on 4 vCPUs (AMD EPYC).", "r²SCAN relaxations of one site, in our DFT code (108 atoms): 90 s on 8 vCPUs (Intel Xeon 6975P-C).", "r²SCAN single points at the full cutoff, on the fine mesh with a search for lower electronic states, and on the coarse mesh, in our DFT code (108 atoms): 37 s on one H100.", "single points in PBEsol, RPBE, optB86b-vdW, in our DFT code (108 atoms): 20 s on one H100."]}